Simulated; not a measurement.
{"formula": "V14WRu", "space_group": "Cmmm", "property": "orbital make-up of the electronic states", "method": {"name": "r²SCAN, with Löwdin's projections of the states", "program": "our DFT code", "known_error": "In our tests on 61 crystals, our DFT code and VASP agreed within 0.05 eV on a centre and 1 point on a share nine times in ten, but another choice of orbitals often changes a share by 10 to 60% of itself, and typically moves a centre by 0.1 eV, or by 0.3 for an early metal's d and 0.7 for a metal's p."}, "notes": ["Our DFT code projects the states on free atoms' orbitals, made orthogonal by Löwdin's method, and our own script averages over energy, so counts and shares are approximate.", "A shell's centre is the mean energy of the middle 80% of its filled states, over all its element's atoms, and its marks are the means around their 10% and 90% points. Its count includes its share of the bonds, so a formally empty shell has one too.", "Energies are from the Fermi level, and states are counted down to −12 eV, or −17 for V 3d and W 5d. A shell may have gaps between its marks, so its centre is a mean and needn't be a level. Weight in a distant band can pull a mark far out, and the centre too.", "Densities of states are of both spins, and are converged to about 5%, except beside narrow peaks and in dips. Those at the Fermi level are averaged over about 0.1 eV, so beside a steep edge they take in its tail.", "The rest of the states lies in shells that aren't named, such as most elements' outer s, or in no orbital, as between the atoms. Most metals' empty p shells aren't projected on, so their neighbours' counts and shares take in part of that weight.", "These states are calculated without spin–orbit coupling, which would split W 5d."], "caution": "The crystal's structure or ground state is in some doubt; see the notes after the results.", "structure": {"cell": {"a": 5.994, "b": 8.466, "c": 8.453}, "sites": [["V", "2a", 0, 0, 0], ["V", "2b", 0.5, 0, 0], ["V", "4e", 0.25, 0.25, 0], ["V", "4f", 0.25, 0.25, 0.5], ["V", "8n", 0, 0.2514, 0.2434], ["V", "8o", 0.2486, 0, 0.2483], ["W", "2c", 0.5, 0, 0.5], ["Ru", "2d", 0, 0, 0.5]], "relaxed_in": "r²SCAN", "starting_structure": "a calculated one from the Alexandria database"}, "values": {"filled_shells": {"V 3d": {"electrons_per_atom": 4.0, "centre_eV": -1.42, "lower_mark_eV": -3.2, "upper_mark_eV": -0.3}, "W 5d": {"electrons_per_atom": 5.2, "centre_eV": -2.27, "lower_mark_eV": -3.9, "upper_mark_eV": -0.6}, "Ru 4d": {"electrons_per_atom": 7.3, "centre_eV": -3.07, "lower_mark_eV": -4.2, "upper_mark_eV": -1.3}}, "states_at_the_fermi_level_per_eV_per_atom": 1.23, "mean_states_per_eV_per_atom_in_ranges_from_the_fermi_level": {"−1.5 to 0 eV": 1.63, "−0.3 to 0 eV": 1.54, "0 to 0.3 eV": 1.05, "0 to 1.5 eV": 0.76}, "shares_at_the_fermi_level_percent": {"V 3d": 83, "W 5d": 2, "Ru 4d": 2, "the rest": 13}, "states_at_the_fermi_level_per_eV_per_atom_of_its_element": {"V 3d": 1.17, "W 5d": 0.45, "Ru 4d": 0.31}}, "ground_state": {"method": "r²SCAN", "program": "our DFT code", "energy_above_hull_meV_per_atom": 12, "magnetic_order": "antiferromagnetic", "kind_of_order_is_decided_in_this_method": false}, "notes_on_the_results": {"notes": ["Within 1.5 eV of the Fermi level the density of states, per eV and atom and averaged over about 0.1 eV, is highest (1.77) at −0.35 eV. It stays above half of that from −1.63 to +0.33 eV, which reaches beyond those 1.5 eV. Within 1.5 eV of the Fermi level it is lowest (0.45) at +0.60 eV.", "The remaining notes are on the crystal's structure and ground state.", "The magnetic order is undecided, since the lowest states are too close to rank with confidence. Only some starts reach its moments, and DFT often gives such a metal moments that the real one lacks, so this one's may not be real."]}, "run_times": {"this_property": ["Our DFT code, r²SCAN single point with density of states (32 atoms, 140 k-points, 728-point k-mesh for the density of states, spin-polarised): 8.5 min on 16 vCPUs (AMD EPYC)."]}}